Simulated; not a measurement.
{"formula": "Hg3Se2S", "space_group": "Cc", "property": "plasma frequency and Fermi velocity", "method": {"name": "r²SCAN+rVV10", "program": "The DFT code and BoltzTraP2 26.3.1", "known_error": "In our tests on 28 metals, its plasma frequencies missed the measured ones by 13% in the median and were mostly too high, most of all in the magnets Fe and FeSn, at 1.7 and 2.6 times the measured."}, "caution": "Some of these results are doubtful; see the notes after them.", "structure": {"cell": {"a": 7.42, "b": 12.857, "c": 7.419, "beta": 109.44}, "sites": [["Hg", "4a", 0, 0.0778, 0], ["Hg", "4a", 0.0017, 0.2431, 0.5148], ["Hg", "4a", 0.0131, 0.4165, 0.0179], ["Se", "4a", 0.3795, 0.0848, 0.1369], ["Se", "4a", 0.3805, 0.2529, 0.6354], ["S", "4a", 0.3791, 0.4192, 0.1351]], "relaxed_in": "r²SCAN+rVV10", "starting_structure": "a calculated one from the Alexandria database"}, "values": {"plasma_frequency_eV": null, "rms_fermi_velocity_1e5_m_per_s": null, "resistivity_times_mean_free_path_1e-16_ohm_m2": null}, "ground_state": {"method": "r²SCAN+rVV10", "program": "dft", "energy_above_hull_meV_per_atom": 32, "magnetic_order": "none"}, "notes_on_the_results": {"notes": ["BoltzTraP2 interpolated the bands from 1241 irreducible k-points. The sums over the Fermi surface are at 300 K, without spin–orbit coupling. The plasma frequency is Drude's, unscreened. All electrons are taken to have one mean free path λ, which isn't calculated. Correlations that make electrons heavier are left out. The figures below failed a check, so they are only a guide, and aren't given as values.", "The plasma frequency is 0.21 eV at 2° from the normal to the ab plane, 0.21 at 2° from a and 0.20 along b, with a root mean square of 0.21. The root-mean-square velocity is 3.24 × 10⁵ m/s.", "The resistivity times λ is 4500 × 10⁻¹⁶ Ω m² at 14° from the normal to the ab plane, 4700 at 14° from a and 5100 along b, with a harmonic mean of 4800. A product of over 999 isn't given as a value, since it is only rough, and the k-mesh's noise can make it far too low.", "With under 0.02 states per eV and atom at the Fermi level the sums are unsure, since the k-meshes may miss or misjudge such small pockets of carriers. The valence and conduction bands overlap by next to nothing, if at all, so the number of carriers depends strongly on the temperature.", "The remaining notes are on the crystal's structure and ground state.", "The ground state's bands, in r²SCAN+rVV10, touch or overlap only slightly, and that functional can close a real gap."]}, "run_times": {"this_property": ["r²SCAN+rVV10 single point with band energies, 7 runs (12 atoms, 135 k-points): from 22 s (bands at 183 k-points) to 2.2 min (bands at 1,241 k-points) on 16 vCPUs, summing to 6.4 min.", "BoltzTraP2, band interpolation and Boltzmann transport, 4 runs (12 atoms, 3 bands): from 3 s (77 irreducible k-points) to 8 s (1,241 irreducible k-points) on 4 vCPUs (AMD EPYC), summing to 18 s.", "Together these used 1.7 vCPU-hours."]}}